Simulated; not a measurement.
{"formula": "Ti4VFe", "space_group": "C2/m", "property": "Bader charges", "method": {"name": "r²SCAN, with Bader's analysis of the density", "program": "our DFT code", "known_error": "In our tests on over 100 crystals, our DFT code's and VASP's mean charges of an element differed by 0.01 e in the median, and by about 0.3 e at most, in perchlorates, where our DFT code's match a calculation with all the electrons."}, "notes": ["Sites are numbered by element in the order of the structure's list, and are given only where an element's atoms differ by 0.05 e or more.", "A Bader charge is not an oxidation state: in a salt it's usually smaller, and in an alloy it also counts how the atoms share the space.", "Our own script averages the atoms' charges, and gives any maximum of the density on a bond between two like atoms of a non-metal or metalloid to those atoms.", "Electrons between the atoms, as in an electride, count as an atom's unless the density has a maximum there.", "The remaining notes are on the crystal's structure and ground state.", "r²SCAN puts the magnetic metals Cr, Fe and Co too low in energy beside many of their compounds, so one that has been made can seem unstable, most of all where that element is among its competing phases.", "r²SCAN can give a metal moments that are too large, or that the real one lacks, and can choose the wrong order."], "structure": {"cell": {"a": 9.367, "b": 4.312, "c": 5.673, "beta": 126.95}, "sites": [["Ti", "4i", 0.316, 0, 0.6794], ["Ti", "4i", 0.3435, 0, 0.1954], ["V", "2a", 0, 0, 0], ["Fe", "2c", 0, 0, 0.5]], "relaxed_in": "r²SCAN", "starting_structure": "a guess, made by putting other elements into a known structure and scaling its cell"}, "values": {"mean_charges_e": {"Ti": 0.66, "V": -0.65, "Fe": -1.98}, "charges_of_unlike_sites_e": {"Ti1": 0.53, "Ti2": 0.78}, "mean_basin_volumes_Å3": {"Ti": 13.0, "V": 18.1, "Fe": 21.4}}, "ground_state": {"method": "r²SCAN", "program": "our DFT code", "energy_above_hull_meV_per_atom": 77, "magnetic_order": "antiferromagnetic"}, "run_times": {"this_property": ["Our DFT code, r²SCAN single point with Bader charges (12 atoms, 540 k-points, spin-polarised): 1.8 min on 16 vCPUs (AMD EPYC)."]}}